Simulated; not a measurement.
{"formula": "Ga2S3", "space_group": "Cc", "property": "the optical frequencies, with the atoms that move in each", "method": {"name": "lattice dynamics at Γ, starting from the crystal as relaxed in r²SCAN-L", "program": "VASP 6.6.1", "run_in": "r²SCAN-L", "as_run": ["VASP calculated the vibrations at Γ from displacements in r²SCAN-L, for the relaxed crystal."], "in_general": "The harmonic frequencies at the zone centre of the primitive cell are calculated in the ground state's own method and magnetic order, for a metal or an insulator. They leave out the longitudinal shift, anharmonicity and the rest of the zone, so they can't show that a crystal is stable. Against 15 or more crystals' measurements, r²SCAN's and HSE06's highest frequency was typically 2 or 3% off, more if soft. Our DFT code gives the force constants, or VASP the forces on displaced atoms, from which our own scripts take them. The scripts impose the crystal's symmetry and the acoustic sum rule, and find the modes."}, "notes": ["VASP calculated the vibrations at Γ from displacements in r²SCAN-L, for the relaxed crystal."], "structure": {"cell": {"a": 11.249, "b": 6.457, "c": 7.066, "beta": 121.09}, "sites": [["Ga", "4a", 0, 0.0656, 0], ["Ga", "4a", 0.1588, 0.403, 0.4896], ["S", "4a", 0.0288, 0.4131, 0.1065], ["S", "4a", 0.2029, 0.0897, 0.635], ["S", "4a", 0.3627, 0.4102, 0.1163]], "relaxed_in": "r²SCAN-L", "starting_structure": "a measured one from the Crystallography Open Database"}, "values": {"lowest_optical_vibration_at_Γ_in_cm⁻¹": 71, "highest_vibration_at_Γ_without_the_longitudinal_shift_in_cm⁻¹": 395}, "notes_on_the_results": {"notes": ["Optical vibrations at Γ in cm⁻¹, each with the element that has the largest share of its kinetic energy: 71 (58% Ga), 80 (64% Ga), 85 (70% S), 97 (71% Ga), 111 (77% Ga), 111 (63% S), 138 (56% Ga), 142 (67% Ga), 143 (52% Ga), 154 (63% Ga), 169 (53% S), 223 (86% S), 260 (58% Ga), 271 (53% S), 279 (54% S), 296 (72% S), 311 (80% S), 317 (85% S), 319 (79% S), 321 (80% S), 338 (96% S), 339 (88% S), 339 (94% S), 377 (68% S), 377 (64% S), 395 (79% S), 395 (79% S). In a polar crystal these are the transverse frequencies.", "Each element's frequency in cm⁻¹, if one of its atoms moved in every primitive cell, all in step, with the other atoms held, as a root mean square over sites and directions: Ga 204 and S 276. The root mean square of all the frequencies at Γ, with the three acoustic ones as zero, is 249 cm⁻¹."]}, "run_times": {"this_calculation": ["VASP, r²SCAN-L forces in one displaced cell for Γ phonons, 30 runs (10 atoms, 72 k-points): 2.7 to 6.2 min each on 16 vCPUs, summing to 2.1 h."]}}